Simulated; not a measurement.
{"formula": "LaPd2GeSb", "space_group": "P4/nmm", "property": "band gap", "method": {"name": "HSE06, without phonons or spin–orbit coupling, but for the values that name the coupling", "program": "dft", "known_error": "In our tests HSE06 closed several narrow gaps, of up to 0.3 eV, and an optical one of 0.75 eV. A zero can also be false where the real crystal has a lower symmetry."}, "structure": {"origin_choice": 2, "cell": {"a": 4.5, "c": 10.417}, "sites": [["La", "2c", 0.25, 0.25, 0.2623], ["Pd", "2a", 0.75, 0.25, 0], ["Pd", "2c", 0.25, 0.25, 0.6085], ["Ge", "2b", 0.75, 0.25, 0.5], ["Sb", "2c", 0.25, 0.25, 0.8608]], "relaxed_in": "r²SCAN", "starting_structure": "a calculated one from the Open Quantum Materials Database"}, "values": {"band_gap_eV": 0.0, "band_gap_with_spin_orbit_eV": 0.0}, "ground_state": {"method": "r²SCAN", "program": "dft", "energy_above_hull_meV_per_atom": 0, "band_gap_eV": 0.0, "band_gap_with_spin_orbit_eV": 0.0, "magnetic_order": "none"}, "notes_on_the_results": {"notes": ["When HSE06 is made self-consistent with spin–orbit coupling, there is still no gap."]}, "run_times": {"this_property": ["HSE06 single point with band energies (10 atoms, 72 k-points, bands at 7 k-points): 3.1 min on 16 vCPUs (Intel Xeon).", "r²SCAN+SOC single point with band energies (10 atoms, 128 k-points, with a search for the band edges over many further k-points): 34 s on 16 vCPUs (Intel Xeon).", "HSE06+SOC single point with band energies (10 atoms, 72 k-points, bands at 3 k-points): 6.1 min on 32 vCPUs (Intel Xeon).", "Together these used 4.2 vCPU-hours."]}}